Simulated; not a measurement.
{"formula": "ZrSiO4", "space_group": "I4_1/a", "property": "point defect", "of": {"defect": "interstitial O"}, "method": {"name": "r²SCAN supercell at one k-point, searched from several starting structures in PBEsol, corrected for its size, and set against HSE06's band edges", "program": "VASP 6.6.1, with our DFT code for the band edges and the permittivity, and pydefect 0.10.1 for the correction", "known_error": "This sort of defect wasn't checked systematically, but donors' levels deeper than 0.1 eV were 0.4 eV from measured ones on average, and anion vacancies' 0.6 eV; formation energies were 0.5 eV off for Schottky and Frenkel pairs, nearly all in halides, and a like calculation of neutral oxygen vacancies was 0.8 eV off."}, "notes": ["Charges from +4 to −2 were calculated, in a supercell of 96 atoms whose images lie 9.5 Å apart. There, at one mean-value k-point, away from Γ, VASP relaxed 23 defect structures with PBEsol, and then, with r²SCAN, the best at each charge that the defect held. A relaxation stops, often at its first step in the second functional, once it is predicted to gain under 4 meV more in the first or 8 meV in the second, and that gain is counted. One that runs out of steps may have up to 50 meV left. The size correction (after Kumagai and Oba) uses a static permittivity of 13.6 to 15.6 by axis.", "The remaining notes are on the crystal's structure and ground state.", "The measured crystal that matches it was made under high pressure, and may be only metastable at normal pressure.", "A real form can lie above another if it is made at high pressure or temperature. DFT can also misrank two forms, as r²SCAN puts rutile above anatase, and hcp Co above bcc.", "The gap in r²SCAN is typically 20 to 30% too narrow, by our tests."], "caution": "Some of these results are doubtful; see the notes after them.", "values": {"host_band_gap_eV": 5.98, "stable_charges": [2, 1, 0, -2], "transition_levels": [{"charges": "+2/+1", "above_valence_band_eV": 0.62, "below_conduction_band_eV": 5.36}, {"charges": "+1/0", "above_valence_band_eV": 1.2, "below_conduction_band_eV": 4.78}, {"charges": "0/-2", "above_valence_band_eV": 3.1, "below_conduction_band_eV": 2.88}], "formation_energy_with_fermi_level_at_valence_band_top_eV": {"+2": 2.04, "+1": 2.65, "0": 3.85, "-1": 7.57, "-2": 10.05}, "formation_energy_with_fermi_level_in_mid_gap_eV": 3.85, "growth_for_these_energies": {"favours_the_defect": "most", "chemical_potentials_from_elements_at_0_K_eV": {"O": -1.1}, "in_equilibrium_with": ["the phases into which the crystal would decompose, in its place", "O₂ gas at 1000 K and 1 bar"]}, "opposite_growth": {"chemical_potentials_from_elements_at_0_K_eV": {"O": -4.53}, "in_equilibrium_with": ["the phases into which the crystal would decompose, in its place", "elemental Si", "solid ZrO₂ from the Materials Project"], "adds_to_formation_energy_eV": 3.43}, "unpaired_electrons": {"+2": 0, "+1": 1, "0": 0, "-2": 0}, "capture_of_a_carrier": {"charge_before": 1, "captures": "electron", "zero_phonon_line_eV": 4.78, "relaxation_energy_eV": 1.16, "mean_phonon_energy_meV": 74, "huang_rhys_factor": 15.7, "classical_barrier_to_nonradiative_capture_eV": 2.83, "emission_peak_if_radiative_eV": 3.62, "emission_width_at_300_K_eV": 0.73}}, "structure": {"origin_choice": 2, "cell": {"a": 4.739, "c": 10.534}, "sites": [["Zr", "4a", 0, 0.25, 0.125], ["Si", "4b", 0, 0.25, 0.625], ["O", "16f", 0.1569, 0.0087, 0.2977]], "relaxed_in": "r²SCAN", "starting_structure": "a measured one from the Crystallography Open Database"}, "ground_state": {"method": "r²SCAN", "program": "our DFT code", "energy_above_hull_meV_per_atom": 69, "magnetic_order": "none"}, "notes_on_the_results": {"notes": ["Aligned by the mean electrostatic potential, HSE06's valence-band top lies 0.83 eV below r²SCAN's, and its conduction-band bottom 0.41 eV above r²SCAN's, whose gap is 4.74 eV with the supercell's settings. Unless it is said below, a deep level stays put while those edges move, so its depth changes by that edge's shift.", "The level (0/−2) takes more than one electron at once (negative U), and there the charge −1 lies 0.62 eV higher.", "At a charge of −2, it has 2 Si at 1.77 to 1.80 Å and 2 Zr at 2.28 to 2.53 Å. At a charge of 0, it has 1 O at 1.45 Å. At a charge of +1, with one unpaired electron and 80% of the atoms' spin on three O, it has 1 O at 1.36 Å, and one Si atom has moved 0.7 Å away from it. At a charge of +2, it has 1 O at 1.31 Å, and one Si atom has moved 0.8 Å away from it.", "These energies put the crystal 28 meV per atom above its competing phases of other formulas, which is within the functional's error, so it is taken as level with them, which narrows the chemical potentials' range or fixes them. From its element at 0 K, whatever else that would form, it costs 1.10 eV less.", "At a charge of +1 the defect can capture an electron from the conduction-band bottom, which frees 4.78 eV. The atoms then move, by 2.1 amu^½ Å in mass-weighted distance, and give 1.16 eV to phonons, so the emission peaks at 3.62 eV. Of that relaxation, 0.32 eV is the correction for the cell's size, mostly for the ions' polarisation beyond it. The motion and its forces are only those within the cell. By the forces that set off that motion, the phonons' mean energy is 74 meV, and so the Huang–Rhys factor is 16. That makes the band 0.69 eV wide at half its height in the cold, and 0.73 eV at 300 K. The two states' parabolas cross 2.8 eV up, which is the classical barrier to capture without light. Any error in HSE06's gap passes into these energies. Stiff modes rule the phonons' mean energy, so the Huang–Rhys factor is a lower bound. The electron is taken from its band's edge, though by this method it first traps itself in this crystal, by 0.70 eV, which would lower the zero-phonon line by as much. In our tests in GaN, this method's emission peaks were 0.15 to 0.9 eV too low.", "O₂ is taken as no richer than at 1000 K and 1 bar, and all else is at 0 K. With the Fermi level less than 0.95 eV below the conduction-band bottom its energy is below zero, so it would form until it had pushed the Fermi level back.", "The level (+2/+1) lies inside r²SCAN's own valence band, and would leave the gap if it moved with that edge to HSE06's. Each charge's spin was chosen in PBEsol, at a k-point that splits degenerate levels, so a higher one may be the true one. Only its likeliest places were calculated, so a lower one may have been missed. Only the nearest neighbours are listed, so longer bonds may be left out. HSE06 often makes so wide a gap too narrow, by a few tenths of an eV or, in the widest, by over 2 eV, so levels may lie further from one edge or both than is given, and one just inside the true gap may be missed. The edges' error also passes into the formation energies of charged states, and of those with a shallow or localised carrier.", "The remaining notes are on the crystal's structure and ground state.", "The crystal lies 69 meV per atom above another structure of this formula, a measured one (COD 9005518) in space group I4_1/amd."]}, "run_times": {"this_property": ["Our DFT code, r²SCAN single point (12 atoms, 75 k-points): 5 s on 4 vCPUs (AMD EPYC).", "Our DFT code, HSE06 single point with band energies (12 atoms, 4×4×4 k-mesh, bands at 2 k-points): 21 s on 16 vCPUs (AMD EPYC).", "Our DFT code, r²SCAN single point with band energies (12 atoms, 147 k-points, bands at 4 k-points): 6 s on 4 vCPUs (AMD EPYC).", "Our DFT code, r²SCAN DFPT Γ-point phonons, permittivity and Born charges with their ground state (12 atoms, 75 k-points, further k-points of its own for the field's response): 12 s on 16 vCPUs (AMD EPYC).", "pydefect, finite-size charge corrections, 23 runs: 2 to 4 s each on 4 vCPUs (AMD EPYC), summing to 67 s.", "Its runs, timed or not, include those on the perfect crystal, and any on an element, but not those behind its hull of competing phases."]}}